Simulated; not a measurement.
{"formula": "In6WO12", "space_group": "R-3", "property": "elastic stiffness", "method": {"name": "r²SCAN, from the stresses under strains of about 1% with the atoms relaxed, at 0 K", "program": "dft", "known_error": "In our tests of r²SCAN on semiconductors and insulators without moments, the bulk modulus was typically 6% from the measured one (167 crystals), and the shear modulus 4%, mostly too high (57)."}, "notes": ["The constants are the independent ones, in Voigt's notation, with x along a and y in the plane of a and b.", "The first three moduli are a polycrystal's, as Hill's means of Reuss's and Voigt's bounds, and they give the sound speeds and the Debye temperature. The hydrostatic bulk modulus is a single crystal's, in the limit of zero pressure. The minimum conductivity is Cahill's estimate of what vibrations alone would carry in the same solid fully disordered, at high temperature, and isn't the crystal's.", "An elastically stable crystal can still have unstable vibrations.", "The values leave out spin–orbit coupling.", "The remaining notes are on the crystal's structure and ground state.", "The gap in r²SCAN is typically 20 to 30% too narrow, by our tests."], "values": {"bulk_modulus_GPa": 174, "shear_modulus_GPa": 69.6, "young_modulus_GPa": 184, "poisson_ratio": 0.32, "elastically_stable": true, "elastic_constants_GPa": {"C11": 252, "C12": 132, "C13": 128, "C33": 291, "C44": 81.7, "C14": -15.6, "C15": 6.4}, "density_g_per_cm3": 7.55, "hydrostatic_bulk_modulus_GPa": 174, "bulk_modulus_bounds_GPa": [174, 175], "shear_modulus_bounds_GPa": [67.2, 72.0], "universal_anisotropy_index": 0.36, "bulk_over_shear_modulus": 2.5, "young_moduli_along_x_y_z_GPa": [160, 160, 206], "linear_compressibilities_along_x_y_z_per_TPa": [2.06, 2.06, 1.62], "longitudinal_sound_speed_km_per_s": 5.95, "transverse_sound_speed_km_per_s": 3.04, "mean_sound_speed_km_per_s": 3.4, "debye_temperature_K": 438, "minimum_lattice_thermal_conductivity_W_per_m_K": 1.3}, "structure": {"cell": {"a": 9.518, "c": 8.95}, "sites": [["In", "18f", 0.0331, 0.2493, 0.6442], ["W", "3a", 0, 0, 0], ["O", "18f", 0.0167, 0.1766, 0.8813], ["O", "18f", 0.0193, 0.2186, 0.3945]], "relaxed_in": "r²SCAN", "starting_structure": "a measured one from the Crystallography Open Database"}, "ground_state": {"method": "r²SCAN", "program": "dft", "energy_above_hull_meV_per_atom": 7, "magnetic_order": "none"}, "run_times": {"this_property": ["r²SCAN relaxation in a fixed cell for the elastic constants, 5 runs (19 atoms, 100 k-points): from 7 s (2 steps) to 63 s (5 steps) on 16 vCPUs (AMD EPYC), summing to 3.2 min."]}}